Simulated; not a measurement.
{"subject": "Diffusion of one Co adatom on Co(10-10)", "series": ["Adatoms on Co(10-10), in which the adatom changes", "Co adatoms on metals' hcp (10-10) faces, in which the substrate's metal changes", "Metals' own adatoms on metals' hcp (10-10) faces, in which the metal changes"], "substrate": "The cell has Co₆₄ and one adatom, in 10.06 × 8.18 Å at 90°, and is 23.1 Å high. It was cut from the hcp crystal (a = 2.516 Å in RPBE, and r²SCAN+rVV10's c/a of 1.626), with close-packed rows along x, and its lowest 24 atoms are held. In RPBE the slab's moments of over 0.3 μB are all parallel. The clean slab was relaxed in each semilocal method, also from one random shake, which found nothing lower by over 0.02 eV. No other reconstruction was tried, whatever the real face does.", "method": {"RPBE": "Plane-wave PAW in the DFT code, with a cutoff of 420 eV (the middle of a smooth one), 3 × 4 k-points shifted off Γ, Gaussian smearing of 0.15 eV extrapolated to zero, and a dipole correction. Spin is collinear, with a free moment. Each site and saddle is converged to 0.03 eV/Å on DFT's own forces, and each saddle's DFT curvature along its path is negative or nearly zero, unless a doubt says otherwise. Forces had an SCF tolerance of 1e-6 eV an atom, which is looser than the default. Each energy had the default, and the program's search for lower electronic states. In a magnetic slab that search keeps the order of the slab's moments.", "r²SCAN+rVV10": "Converged in the same way at its own lattice constant (-2.1%), with a cutoff of 510 eV. Its points began at RPBE's, and it had no search of its own for other sites or paths.", "search": "The learned potential PET-OMat-S v1.0.0, corrected to this case's 28 RPBE points, proposed the structures. From 8 unlike places it found 1 site and traced 2 paths between sites, and 1 exchange with one surface atom, of which DFT followed the lowest if it came within about 0.6 eV of the hops. Every energy here is DFT's, but which sites a saddle joins, and the stability of each point in other directions, rest on that corrected potential.", "left_out": "The energies have no zero-point or thermal part, and no spin–orbit coupling. The cell is neutral, and the surface has no defects but those named."}, "known_errors": ["Against 87 measured barriers on flat faces, mostly of metals, r²SCAN+rVV10's median error is 26% (0.08 eV), more often too high than too low, which misses our mark of 20%. Between cases that share an adatom or a substrate and differ by over 0.1 eV, it has the right order in 169 of 186 pairs, with a mean error of 47% of the mean difference. The measurements have errors too, and those of different laboratories sometimes differ severalfold. On the 67 that all three have, the median errors are 25% in r²SCAN+rVV10, 26% in PBEsol and 19% in RPBE.", "Against 26 measured adsorption energies of metal atoms, nearly all on metals, r²SCAN+rVV10's median error is 26% (0.53 eV; always guessing the measured median gives 15%), and it binds too strongly in 21. That misses our mark of 10%.", "A harder search from other starts, begun on another potential, was made for 24 random cases of this sort. It changed none of 31 barriers by over 0.03 eV, and 2 more had a value in only one of the searches. Rearranged structures are only met by chance, and it met one over 0.1 eV below the usual search's lowest in 1 of those cases. In one its lowest site was 1.6 eV (20%) higher.", "In 15 random cases on flat metals, two more layers with a finer k-mesh and more vacuum changed barriers by a mean of 0.01 eV (2% of their mean size) and at most 0.03 eV, and adsorption energies by a mean of 0.04 eV (1% or less of their mean size) and at most 0.14 eV. In 1 case the larger cell gave no barrier. In one more the two cells' lowest sites were unlike structures, 2.8 eV apart.", "In 11 random cases on flat metals, a wider cell changed barriers by a mean of 0.01 eV (3% of their mean size) and at most 0.07 eV, and adsorption energies by a mean of 0.04 eV (1% of their mean size) and at most 0.11 eV. In one more the two cells' lowest sites were unlike structures, 1.1 eV apart."], "meanings": "An adsorption energy is from the clean slab and the free atom, and is negative where the atom binds. A barrier for hopping is the highest saddle on the lowest route that was found from the adatom's lowest site to a copy of it, less that site's energy. A structure counts as rearranged, and not as a site, if an atom of the slab has left its place, or if the adatom lies over 2 Å below where it would touch the slab from above (by covalent radii). In an exchange the adatom takes a surface atom's place, and that atom becomes the adatom. Its barrier also counts from the lowest site.", "energies_eV": {"barrier for hopping, in the easiest direction": {"RPBE": 0.159, "r²SCAN+rVV10": 0.032}, "barrier for hopping, in any other direction": {"RPBE": 0.907, "r²SCAN+rVV10": 1.018}, "barrier for exchange with a surface atom": {"RPBE": 1.026, "r²SCAN+rVV10": 0.997}, "adsorption energy": {"RPBE": -3.707, "r²SCAN+rVV10": -4.239}}, "rates_per_second": {"about": "At 25, 100, 250 and 400 °C, for crossing one copy of that saddle from the site that its barrier counts from, by transition-state theory with no tunnelling or recrossing. Every method takes RPBE's prefactors, which treat the adatom alone, on a held slab, as a quantum harmonic oscillator. The prefactors haven't been checked against measurements, and an error of 0.1 eV in a barrier changes a rate 49-fold at 25 °C and 5.6-fold at 400 °C.", "hopping, in the easiest direction": {"prefactor": "4.4e12, 4.4e12, 4.4e12, 4.4e12 (from vibrations of 2.7, 3.3 and 6.4 THz at the site, and 1.9 and 6.8 THz across the saddle)", "note": "The barrier is under 3 kT from 25 °C in r²SCAN+rVV10, and from 400 °C in RPBE. The motion is then no longer by separate hops, and the rate is only a scale.", "RPBE": "9.1e9, 3.1e10, 1.3e11, 2.8e11", "r²SCAN+rVV10": "1.3e12, 1.6e12, 2.2e12, 2.5e12"}, "hopping, in any other direction": {"prefactor": "2.1e12, 2.1e12, 2.1e12, 2.1e12 (from vibrations of 2.7, 3.3 and 6.4 THz at the site, and 4.2 and 6.6 THz across the saddle)", "RPBE": "9.6e-4, 1.2e0, 3.8e3, 3.3e5", "r²SCAN+rVV10": "1.3e-5, 3.7e-2, 3.2e2, 4.9e4"}, "exchange with a surface atom": {"prefactor": "4.4e12, 4.4e12, 4.4e12, 4.4e12 (assumed to be that for hopping in the easiest direction, so these rates may be tenfold off or more)", "RPBE": "2.0e-5, 6.1e-2, 5.8e2, 9.2e4", "r²SCAN+rVV10": "6.2e-5, 1.5e-1, 1.1e3, 1.5e5"}}, "routes_in_RPBE": {"barrier for hopping, in the easiest direction": "The route runs along the close-packed rows. On the corrected potential the route has 1 move, of 2.5 Å, and advances by (2.5, 0.0) Å.", "barrier for hopping, in any other direction": "The route runs across the close-packed rows. On the corrected potential the route has 1 move, of 4.1 Å, and advances by (0.0, -4.1) Å.", "barrier for exchange with a surface atom": "On the corrected potential the Co atom that is pushed out ends 4.1 Å from where the adatom was, across the close-packed rows."}, "sites_and_saddles_in_RPBE": {"lowest site": {"place": "a long bridge, in the trough", "nearest_neighbours_A": "1 Co at 2.31, 1 Co at 2.32, 2 Co at 2.41", "height_over_the_clean_slab's_outermost_atom_A": 1.28, "most_displaced_atom_of_the_slab": "Co, by 0.06 Å", "adatom's_Bader_charge_e": 0.05, "adatom's_Hirshfeld_moment_muB_along_the_top_layer's": 2.14, "change_in_the_work_function_eV": -0.31, "atoms_around_the_adatom_A": "Co 0.00 0.00 0.00; Co -1.32 0.00 -1.90; Co 1.32 0.00 -1.90; Co 0.00 -2.05 -1.26; Co 0.00 2.05 -1.26; Co -2.51 -2.05 -1.25; Co 2.51 -2.05 -1.25; Co -2.51 2.05 -1.25; Co 2.51 2.05 -1.25; Co 0.00 0.00 -4.09; Co -1.26 -2.04 -3.37; Co 1.27 -2.04 -3.37; Co -1.26 2.04 -3.37; Co 1.27 2.04 -3.37"}, "saddle of the hop in the easiest direction": {"energy_over_the_lowest_site_eV": 0.159, "place": "a hollow of the trough", "nearest_neighbours_A": "1 Co at 2.17", "height_over_the_clean_slab's_outermost_atom_A": 1.31, "most_displaced_atom_of_the_slab": "Co, by 0.23 Å", "adatom's_Bader_charge_e": 0.05, "adatom's_Hirshfeld_moment_muB_along_the_top_layer's": 2.16, "change_in_the_work_function_eV": -0.29, "adatom's_rough_share_of_the_motion_along_the_path": 0.96, "atoms_around_the_adatom_A": "Co 0.00 0.00 0.00; Co -0.01 -0.01 -2.17; Co 1.23 1.97 -1.23; Co -1.24 1.97 -1.23; Co 1.23 -1.98 -1.23; Co -1.24 -1.98 -1.23; Co 2.51 -0.01 -1.90; Co -2.53 -0.01 -1.90; Co -0.01 2.08 -3.40; Co -0.01 -2.09 -3.40"}, "saddle of the hop in another direction": {"energy_over_the_lowest_site_eV": 0.907, "place": "a short bridge, on a row", "nearest_neighbours_A": "2 Co at 2.19", "height_over_the_clean_slab's_outermost_atom_A": 1.69, "most_displaced_atom_of_the_slab": "Co, by 0.10 Å", "adatom's_Bader_charge_e": 0.08, "adatom's_Hirshfeld_moment_muB_along_the_top_layer's": 2.15, "change_in_the_work_function_eV": -0.47, "adatom's_rough_share_of_the_motion_along_the_path": 0.91, "atoms_around_the_adatom_A": "Co 0.00 0.00 0.00; Co -1.34 0.00 -1.74; Co 1.34 0.00 -1.74; Co 0.00 -2.03 -2.22; Co 0.00 2.04 -2.22; Co 0.00 0.00 -3.79; Co -2.53 -2.05 -2.32; Co 2.53 -2.05 -2.32; Co -2.53 2.06 -2.32; Co 2.53 2.06 -2.32; Co -3.78 0.00 -1.72; Co 3.78 0.00 -1.72"}, "saddle of the exchange": {"energy_over_the_lowest_site_eV": 1.026, "nearest_neighbours_A": "1 Co at 2.22, 2 Co at 2.29", "height_over_the_clean_slab's_outermost_atom_A": 0.91, "most_displaced_atom_of_the_slab": "Co, by 1.44 Å, with its neighbours 1 Co at 2.22, 2 Co at 2.29 Å", "adatom's_Bader_charge_e": 0.03, "adatom's_Hirshfeld_moment_muB_along_the_top_layer's": 2.04, "change_in_the_work_function_eV": -0.23, "adatom's_rough_share_of_the_motion_along_the_path": 0.49, "atoms_around_the_adatom_A": "Co 0.00 0.00 0.00; Co 0.00 -2.22 0.00; Co -1.32 1.01 -1.57; Co 1.32 1.01 -1.57; Co -2.37 -1.11 -0.83; Co 2.37 -1.11 -0.83; Co 0.00 2.98 -0.87; Co 1.24 -1.11 -2.96; Co -1.24 -1.11 -2.96; Co 1.32 -3.22 -1.57; Co -1.32 -3.22 -1.57; Co 0.00 0.93 -3.73; Co -2.52 2.98 -0.90; Co 2.52 2.98 -0.90; Co -3.78 0.92 -1.52; Co 3.78 0.92 -1.52"}}, "clean_surface": {"work_function_eV": {"RPBE": 4.54, "r²SCAN+rVV10": 4.82}, "top_layer's_d_band_centre_from_the_Fermi_level_eV": {"RPBE": {"Co": -1.37}}, "largest_Hirshfeld_moment_of_an_atom_muB": {"RPBE": 1.88, "r²SCAN+rVV10": 1.96}}, "free_atom": {"moment_muB": {"RPBE": 3.0, "r²SCAN+rVV10": 3.0}}, "run_times": ["r²SCAN+rVV10 relaxation of a bulk metal in the DFT code (2 atoms): 14 s on 8 vCPUs (AMD EPYC).", "r²SCAN+rVV10 relaxation of a clean slab (64 atoms): 392 s on 16 vCPUs (AMD EPYC).", "RPBE relaxation of a bulk metal in the DFT code (2 atoms): 13 s on 8 vCPUs (AMD EPYC).", "RPBE relaxation of a clean slab, 2 runs (64 atoms): 38 to 169 s each on 16 vCPUs (AMD EPYC).", "search for sites and paths on the learned potential PET-OMat-S v1.0.0 (65 atoms): 89 s on 8 vCPUs (AMD EPYC).", "RPBE single points that steer the search in the DFT code, 4 runs (65 atoms): 55 to 347 s each on 16 vCPUs (AMD EPYC 9755, Intel Xeon).", "search for sites and paths on the learned potential PET-OMat-S v1.0.0, corrected to the DFT points so far, 3 runs (65 atoms): 135 to 185 s each on 8 vCPUs (AMD EPYC).", "RPBE points that settle a minimum, and its search for lower states, in the DFT code, 2 runs (65 atoms): 341 to 1,721 s each on 16 vCPUs (AMD EPYC 9755, Intel Xeon).", "RPBE points that settle a saddle, and its search for lower states, in the DFT code, 3 runs (65 atoms): 342 to 630 s each on 16 vCPUs (AMD EPYC).", "RPBE single point of a clean slab, with the search for lower states, in the DFT code (64 atoms): 175 s on 16 vCPUs (AMD EPYC).", "RPBE states of a free atom in the DFT code (1 atoms): 30 s on 8 vCPUs (AMD EPYC).", "RPBE single points for the adatom's vibrations in the DFT code, 3 runs (65 atoms): 447 to 665 s each on 16 vCPUs (AMD EPYC 9755, Intel Xeon).", "r²SCAN+rVV10 single point of a clean slab, with the search for lower states, in the DFT code (64 atoms): 408 s on 16 vCPUs (AMD EPYC).", "r²SCAN+rVV10 states of a free atom in the DFT code (1 atoms): 152 s on 8 vCPUs (AMD EPYC).", "r²SCAN+rVV10 points that settle a minimum, and its search for lower states, in the DFT code (65 atoms): 433 s on 16 vCPUs (AMD EPYC).", "r²SCAN+rVV10 points that settle a saddle, and its search for lower states, in the DFT code, 3 runs (65 atoms): 957 to 1,925 s each on 16 vCPUs (AMD EPYC, Intel Xeon)."]}